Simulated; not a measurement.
{"formula": "CsGdHgTe3", "space_group": "Cmcm", "property": "altermagnetism and spin splitting", "method": {"name": "r²SCAN+rVV10", "program": "dft", "known_error": "Its classing of a given order agreed with a second analysis for all 137 antiferromagnets in our tests, so it is as sure as the calculated order and structure."}, "notes": ["The values leave out spin–orbit coupling.", "The remaining notes are on the crystal's structure and ground state.", "The gap in r²SCAN+rVV10 is typically 20 to 30% too narrow, by our tests.", "With spin–orbit coupling a gap in r²SCAN+rVV10 is usually too narrow, so it needn't be nearer the real one than the gap without.", "r²SCAN+rVV10 can choose the wrong magnetic order, or give one to a crystal that really has none."], "caution": "The crystal's structure or ground state is in some doubt; see the notes after the results.", "structure": {"cell": {"a": 4.509, "b": 16.68, "c": 11.799}, "sites": [["Cs", "4c", 0, 0.25, 0.25], ["Gd", "4a", 0, 0, 0], ["Hg", "4c", 0, 0.5445, 0.25], ["Te", "4c", 0, 0.9351, 0.25], ["Te", "8f", 0, 0.3731, 0.5444]], "relaxed_in": "r²SCAN+rVV10", "starting_structure": "a calculated one, made by putting other elements into a structure from the Materials Project or the Crystallography Open Database and relaxing it with the learned potential PET-OMat"}, "values": {"is_altermagnet": false, "largest_spin_moment_within_a_sphere_μB": 7.02, "best_other_order_less_best_altermagnet_meV_per_magnetic_atom": -0.9}, "ground_state": {"method": "r²SCAN+rVV10", "program": "dft", "energy_above_hull_meV_per_atom": 0, "magnetic_order": "antiferromagnetic"}, "notes_on_the_results": {"notes": ["In the calculated order, spins are opposed in all of the Gd–Gd pairs at 4.51 Å and in all at 5.90 Å. The real crystal's pattern can be another.", "It isn't an altermagnet, since a translation takes one spin's atoms to the other's, which makes the two spins' bands the same at every k-point. Of the orders that were searched, the best altermagnet lies 0.9 meV per Gd higher. That compares the best order of each sort on the structure and k-points of the search's rougher runs, and so leaves out what each gains by relaxing.", "The remaining notes are on the crystal's structure and ground state.", "The ground state's band edges weren't searched for again with spin–orbit coupling, so its gap with that may be too wide."]}}